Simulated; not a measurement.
{"formula": "LaNi3Ga4", "space_group": "P4/mmm", "property": "orbital make-up of the electronic states", "method": {"name": "r²SCAN, with Löwdin's projections of the states", "program": "our DFT code", "known_error": "In our tests on 61 crystals, our DFT code and VASP agreed within 0.05 eV on a centre and 1 point on a share nine times in ten, but another choice of orbitals often changes a share by 10 to 60% of itself, and typically moves a centre by 0.1 eV, or by 0.3 for an early metal's d and 0.7 for a metal's p."}, "notes": ["Our DFT code projects the states on free atoms' orbitals, made orthogonal by Löwdin's method, and our own script averages over energy, so counts and shares are approximate.", "A shell's centre is the mean energy of the middle 80% of its filled states, over all its element's atoms, and its marks are the means around their 10% and 90% points. Its count includes its share of the bonds, so a formally empty shell has one too.", "Energies are from the Fermi level, and states are counted down to −12 eV, or −17 for La 5d, Ga 4s and Ga 4p. A shell may have gaps between its marks, so its centre is a mean and needn't be a level. Weight in a distant band can pull a mark far out, and the centre too.", "Densities of states are of both spins, and are converged to about 5%, except beside narrow peaks and in dips. Those at the Fermi level are averaged over about 0.1 eV, so beside a steep edge they take in its tail.", "The rest of the states lies in shells that aren't named, such as most elements' outer s, or in no orbital, as between the atoms. Most metals' empty p shells aren't projected on, so their neighbours' counts and shares take in part of that weight.", "The d shell of La is wide enough to take in part of the neighbours' states, so its weight in the filled states and at the Fermi level can be too high.", "The f shell of La is empty in the free atom, so its count is mixed in from other states, and its weight in the filled states and at the Fermi level depends much on the projection."], "values": {"filled_shells": {"La 5d": {"electrons_per_atom": 2.3, "centre_eV": -2.49, "lower_mark_eV": -6.3, "upper_mark_eV": -0.3}, "La 4f": {"electrons_per_atom": 0.2, "centre_eV": -1.63, "lower_mark_eV": -3.7, "upper_mark_eV": -0.2}, "Ni 3d": {"electrons_per_atom": 8.9, "centre_eV": -1.92, "lower_mark_eV": -3.1, "upper_mark_eV": -0.8}, "Ga 4s": {"electrons_per_atom": 1.1, "centre_eV": -6.6, "lower_mark_eV": -9.6, "upper_mark_eV": -2.5}, "Ga 4p": {"electrons_per_atom": 2.2, "centre_eV": -3.55, "lower_mark_eV": -8.3, "upper_mark_eV": -0.6}}, "states_at_the_fermi_level_per_eV_per_atom": 0.58, "mean_states_per_eV_per_atom_in_ranges_from_the_fermi_level": {"−1.5 to 0 eV": 0.86, "−0.3 to 0 eV": 0.62, "0 to 0.3 eV": 0.54, "0 to 1.5 eV": 0.43}, "shares_at_the_fermi_level_percent": {"Ni 3d": 37, "Ga 4p": 32, "La 5d": 16, "Ga 4s": 5, "La 4f": 2, "the rest": 8}, "states_at_the_fermi_level_per_eV_per_atom_of_its_element": {"La 5d": 0.72, "La 4f": 0.091, "Ni 3d": 0.58, "Ga 4s": 0.052, "Ga 4p": 0.37}}, "structure": {"cell": {"a": 4.062, "c": 7.916}, "sites": [["La", "1a", 0, 0, 0], ["Ni", "1b", 0, 0, 0.5], ["Ni", "2h", 0.5, 0.5, 0.1525], ["Ga", "4i", 0, 0.5, 0.3292]], "relaxed_in": "r²SCAN", "starting_structure": "a calculated one from the Alexandria database"}, "ground_state": {"method": "r²SCAN", "program": "our DFT code", "energy_above_hull_meV_per_atom": 106, "magnetic_order": "none"}, "notes_on_the_results": {"notes": ["Within 1.5 eV of the Fermi level the density of states, per eV and atom and averaged over about 0.1 eV, is highest (2.10) at the lower end of that range. Within 1.5 eV of the Fermi level it is lowest (0.25) at the upper end of that range."]}, "run_times": {"this_property": ["Our DFT code, r²SCAN single point with density of states (8 atoms, 405 k-points, 2,304-point k-mesh for the density of states): 13 s on 16 vCPUs (AMD EPYC)."]}}